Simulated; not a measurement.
{"formula": "YScSe2", "space_group": "R3m", "property": "orbital make-up of the electronic states", "method": {"name": "r²SCAN, with Löwdin's projections of the states", "program": "our DFT code", "known_error": "In our tests on 61 crystals, our DFT code and VASP agreed within 0.05 eV on a centre and 1 point on a share nine times in ten, but another choice of orbitals often changes a share by 10 to 60% of itself, and typically moves a centre by 0.1 eV, or by 0.3 for an early metal's d and 0.7 for a metal's p."}, "notes": ["Our DFT code projects the states on free atoms' orbitals, made orthogonal by Löwdin's method, and our own script averages over energy, so counts and shares are approximate.", "A shell's centre is the mean energy of the middle 80% of its filled states, over all its element's atoms, and its marks are the means around their 10% and 90% points. Its count includes its share of the bonds, so a formally empty shell has one too.", "Energies are from the Fermi level, and states are counted down to −17 eV. A shell may have gaps between its marks, so its centre is a mean and needn't be a level. Weight in a distant band can pull a mark far out, and the centre too.", "Densities of states are of both spins, and are converged to about 5%, except beside narrow peaks and in dips. Those at the Fermi level are averaged over about 0.1 eV, so beside a steep edge they take in its tail.", "The rest of the states lies in shells that aren't named, such as most elements' outer s, or in no orbital, as between the atoms. Most metals' empty p shells aren't projected on, so their neighbours' counts and shares take in part of that weight.", "The d shells of Y and Sc are wide enough to take in part of the neighbours' states, so their weight in the filled states and at the Fermi level can be too high.", "These states are calculated without spin–orbit coupling, which would split Se 4p."], "structure": {"cell": {"a": 3.87, "c": 20.731}, "sites": [["Y", "3a", 0, 0, 0], ["Sc", "3a", 0, 0, 0.1772], ["Se", "3a", 0, 0, 0.4236], ["Se", "3a", 0, 0, 0.585]], "relaxed_in": "r²SCAN", "starting_structure": "a calculated one from the Alexandria database"}, "values": {"filled_shells": {"Y 4d": {"electrons_per_atom": 2.2, "centre_eV": null, "lower_mark_eV": null, "upper_mark_eV": -0.6}, "Sc 3d": {"electrons_per_atom": 2.0, "centre_eV": -2.71, "lower_mark_eV": null, "upper_mark_eV": -0.4}, "Se 4p": {"electrons_per_atom": 4.6, "centre_eV": -5.04, "lower_mark_eV": -6.5, "upper_mark_eV": -3.7}}, "states_at_the_fermi_level_per_eV_per_atom": 0.24, "mean_states_per_eV_per_atom_in_ranges_from_the_fermi_level": {"−1.5 to 0 eV": 0.33, "−0.3 to 0 eV": 0.18, "0 to 0.3 eV": 0.4, "0 to 1.5 eV": 0.83}, "shares_at_the_fermi_level_percent": {"Sc 3d": 50, "Y 4d": 36, "Se 4p": 5, "the rest": 9}, "states_at_the_fermi_level_per_eV_per_atom_of_its_element": {"Y 4d": 0.34, "Sc 3d": 0.48, "Se 4p": 0.022}}, "ground_state": {"method": "r²SCAN", "program": "our DFT code", "energy_above_hull_meV_per_atom": 59, "magnetic_order": "none"}, "notes_on_the_results": {"notes": ["Part of Y 4d lies far down, among the s bands, which pull its lower mark down to −11.4 eV, and can pull its centre too, which comes out at −4.03 eV, so neither is given as a value.", "Part of Sc 3d lies far down, among the s bands, which pull its lower mark down to −8.1 eV, so that isn't given as a value.", "Within 1.5 eV of the Fermi level the density of states, per eV and atom and averaged over about 0.1 eV, is highest (1.48) at the upper end of that range. Within 1.5 eV of the Fermi level it is lowest (0.083) at the lower end of that range.", "The remaining notes are on the crystal's structure and ground state.", "Another structure of this formula, one from Alexandria in space group R3m too but with its atoms arranged differently, lies 46 meV per atom below the crystal."]}, "run_times": {"this_property": ["Our DFT code, r²SCAN single point with density of states (4 atoms, 11×11×11 k-mesh, 20×20×20 k-mesh for the density of states): 23 s on 16 vCPUs (AMD EPYC)."]}}